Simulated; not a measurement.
{"material": "amorphous P₀.₈Mg₀.₂O₂.₂ on monolayer MoS₂", "family": "amorphous insulators on monolayer channels", "design": {"channel": "MoS2", "host": "P", "guest": "Mg", "share": 0.2, "nitrogen": 0}, "what": "one periodic stack of amorphous P₀.₈Mg₀.₂O₂.₂ and monolayer MoS₂, with two interfaces", "formula": "Mg8Mo12H8O92P32S24", "method": "A stack is periodic, with one perfect trigonal prismatic sheet of 12 formula units between the two faces of a film of the insulator. The film was melted and quenched alone by the learned potential PET-MAD, with every mass set to 25 u, and four hydrogens on each face, which extra anions balance (two H₂O in an oxide). Restraints kept it within 21 Å, the anions apart, and each hydrogen on an anion near its face. That potential, with D3's dispersion, laid the sheet on the film and set the stack's height. Then r²SCAN+rVV10 relaxed its atoms for up to about eight steps at Γ, and r²SCAN at one other k-point lined up the sheet and the film's middle by the potentials at their atoms. The insulator's edges are medians over 5 cells of the glass alone, which PET-MAD quenched and r²SCAN relaxed. They are from PBE0 with 1/ε∞ of exact exchange, in one snapshot of PET-MAD's zero-point and 300 K vibrations. The sheet is cut from the 2H crystal, as r²SCAN+rVV10 relaxes that. Its edges are the free sheet's in HSE06, each moved as spin–orbit coupling moves r²SCAN's. The code is our DFT code, but for the crystal, the spin–orbit shifts and the glass's ε∞, which are VASP's.", "check_against_measurements": {"summary": "This method failed its check, against 20 barriers for holes by photoemission on MoS₂ and WS₂ of one or more layers. A change of insulator was 1.31 eV off (root mean square), where 0.5 was allowed and predicting no change gives 1.28. The values were 1.0 eV off, and the worst, one each of TiO₂ and ZnO, 2.5 eV. Three changes of channel on silica were 0.95 eV off, against 0.57. Six conduction edges by internal photoemission were from 0.4 eV too low to 1.4 eV too high. These figures are from before hydrogen was tethered to the anions in the melt. The channel's gap, which the barrier for electrons subtracts, is unchecked, as are the density, the permittivity and the bonds.", "properties": {}}, "caveats": ["The barriers rest on the dipoles of the film's faces, which the potential and the assumed amount of hydrogen set, and the standard errors leave that out. The potential feels no long-range field, and nothing keeps a film unpolarised. So a stack's barriers are for the film's middle, between faces whose own can differ by 2 eV. An insulator that is grown on a sheet may meet it quite differently, and its screening of the sheet's gap isn't included.", "A stack has a gap if r²SCAN gives it over 0.3 eV at its one k-point. The others are averaged in, and the mean is unsound if they are the majority.", "By our own rule, a cell is partly crystallised if its cations' strongest Bragg peak is over half a perfect crystal's. Glassy ones have 0.15 to 0.4 of it, and some lie between.", "The hybrid's gaps of these glasses can miss those of real films by about 2 eV either way. Silica's is 9.9 eV against a measured 8.9 (Afanas'ev and Stesmans, 2000).", "The quick quench leaves defects in some films, such as molecules of water, or silicon with under four anions."], "this_stack": {"electron_barrier_ev": 2.371, "hole_barrier_ev": 4.712, "r2scan_gap_at_one_k_point_ev": 2.123}, "mean_of_all_stacks": {"electron_barrier_ev": 2.869, "hole_barrier_ev": 4.214, "percent_with_a_gap": 75.0}, "partly_crystallised": false, "strongest_bragg_peak_of_the_cations": 0.251, "closest_pair_across_without_hydrogen": {"atoms": "S–O", "angstrom": 2.89}, "hydrogens_on_no_anion": 0, "oxygens_with_two_or_more_hydrogens": 1, "quench_ps": 15.0, "structure_from_learned_potential": {"lattice_angstrom": [[11.0, 0.0, 0.0], [-5.5, 9.526, 0.0], [0.0, 0.0, 28.224]], "sites_fractional": [["Mo", 0.1494, 0.6487, 0.0552], ["S", 0.8172, 0.3174, 0.9993], ["S", 0.8176, 0.3171, 0.1095], ["Mo", 0.3178, 0.9843, 0.0548], ["S", 0.9842, 0.65, 0.9997], ["S", 0.983, 0.6501, 0.1101], ["Mo", 0.1504, 0.1506, 0.0539], ["S", 0.8174, 0.8162, 0.9992], ["S", 0.8163, 0.8173, 0.1092], ["Mo", 0.3178, 0.4836, 0.0545], ["S", 0.9836, 0.1505, 0.9987], ["S", 0.9836, 0.1506, 0.1086], ["Mo", 0.4847, 0.8172, 0.0547], ["S", 0.1507, 0.4833, 0.9997], ["S", 0.15, 0.4816, 0.1097], ["Mo", 0.4851, 0.3171, 0.0543], ["S", 0.1507, 0.9827, 0.9994], ["S", 0.1504, 0.9851, 0.1095], ["Mo", 0.6508, 0.6498, 0.0543], ["S", 0.3186, 0.3178, 0.9992], ["S", 0.3176, 0.3168, 0.1092], ["Mo", 0.8168, 0.9837, 0.0539], ["S", 0.4844, 0.6507, 0.9994], ["S", 0.4848, 0.6505, 0.1096], ["Mo", 0.6509, 0.1507, 0.0544], ["S", 0.3158, 0.8156, 0.0008], ["S", 0.3174, 0.817, 0.1093], ["Mo", 0.8173, 0.4834, 0.0546], ["S", 0.4844, 0.1501, 0.9994], ["S", 0.4851, 0.1513, 0.1097], ["Mo", 0.9835, 0.8164, 0.0547], ["S", 0.6515, 0.4837, 0.9993], ["S", 0.651, 0.4839, 0.1094], ["Mo", 0.9834, 0.3164, 0.0541], ["S", 0.6498, 0.984, 0.9991], ["S", 0.6516, 0.9851, 0.1095], ["O", 0.2744, 0.5307, 0.2871], ["P", 0.8689, 0.1067, 0.7878], ["O", 0.871, 0.9087, 0.3655], ["O", 0.7134, 0.0088, 0.4668], ["P", 0.2853, 0.1298, 0.5658], ["P", 0.3839, 0.5745, 0.5004], ["O", 0.5317, 0.8223, 0.7183], ["O", 0.4392, 0.9115, 0.2102], ["O", 0.8169, 0.3746, 0.3129], ["O", 0.3718, 0.5709, 0.689], ["O", 0.9289, 0.6982, 0.4874], ["O", 0.4692, 0.0464, 0.7069], ["O", 0.2521, 0.483, 0.8406], ["O", 0.5109, 0.7068, 0.4876], ["O", 0.7518, 0.9783, 0.6771], ["O", 0.1074, 0.9728, 0.8346], ["O", 0.159, 0.4333, 0.6247], ["O", 0.939, 0.2201, 0.445], ["P", 0.9855, 0.6818, 0.6458], ["O", 0.097, 0.7241, 0.6825], ["O", 0.7193, 0.204, 0.4155], ["O", 0.2676, 0.7665, 0.2799], ["O", 0.1146, 0.6751, 0.4434], ["Mg", 0.7384, 0.3543, 0.3772], ["P", 0.5786, 0.1354, 0.6729], ["O", 0.8963, 0.3261, 0.6005], ["P", 0.3096, 0.2835, 0.4808], ["P", 0.2098, 0.6063, 0.2657], ["O", 0.3565, 0.0749, 0.8538], ["P", 0.623, 0.5404, 0.8382], ["O", 0.6711, 0.387, 0.58], ["O", 0.9596, 0.8085, 0.7702], ["O", 0.9833, 0.0095, 0.4454], ["P", 0.9523, 0.3831, 0.3019], ["P", 0.3881, 0.6735, 0.7255], ["O", 0.0453, 0.5277, 0.2718], ["O", 0.5275, 0.9325, 0.553], ["P", 0.1058, 0.9902, 0.6433], ["O", 0.847, 0.1438, 0.8347], ["O", 0.1849, 0.8544, 0.2076], ["O", 0.6313, 0.0134, 0.3099], ["P", 0.3882, 0.5998, 0.8257], ["P", 0.5482, 0.3379, 0.6113], ["O", 0.4255, 0.1812, 0.5924], ["O", 0.8232, 0.0064, 0.5905], ["O", 0.9699, 0.8779, 0.2135], ["P", 0.9888, 0.158, 0.2611], ["O", 0.8466, 0.8625, 0.8414], ["O", 0.1179, 0.2109, 0.29], ["O", 0.3108, 0.2618, 0.5378], ["Mg", 0.8376, 0.3961, 0.5466], ["Mg", 0.2693, 0.8838, 0.7088], ["P", 0.773, 0.6912, 0.4932], ["O", 0.2674, 0.9677, 0.7713], ["O", 0.5783, 0.3698, 0.3574], ["O", 0.7779, 0.7641, 0.4417], ["Mg", 0.8081, 0.6406, 0.7365], ["O", 0.0468, 0.8492, 0.6164], ["O", 0.0123, 0.4938, 0.5081], ["O", 0.1234, 0.2188, 0.3904], ["O", 0.2866, 0.7192, 0.7371], ["O", 0.8429, 0.6311, 0.667], ["O", 0.4051, 0.7482, 0.8395], ["O", 0.3348, 0.8789, 0.616], ["O", 0.8627, 0.0239, 0.2868], ["O", 0.9719, 0.1958, 0.6529], ["O", 0.4045, 0.9072, 0.9035], ["O", 0.6678, 0.5423, 0.4945], ["O", 0.2049, 0.0167, 0.6817], ["Mg", 0.6567, 0.8839, 0.5204], ["O", 0.8653, 0.5414, 0.4118], ["O", 0.7303, 0.7705, 0.7236], ["O", 0.5702, 0.5315, 0.2898], ["O", 0.9761, 0.4023, 0.685], ["O", 0.9197, 0.2316, 0.7497], ["P", 0.9607, 0.9082, 0.8061], ["P", 0.6958, 0.6846, 0.3051], ["O", 0.7862, 0.7976, 0.5286], ["P", 0.0447, 0.1732, 0.4348], ["O", 0.8318, 0.725, 0.2836], ["O", 0.1476, 0.237, 0.479], ["O", 0.59, 0.056, 0.6298], ["O", 0.2111, 0.8124, 0.8428], ["P", 0.9704, 0.6686, 0.4365], ["O", 0.0001, 0.6189, 0.6002], ["P", 0.7664, 0.1624, 0.4593], ["O", 0.7283, 0.982, 0.7641], ["Mg", 0.175, 0.8058, 0.572], ["O", 0.8331, 0.4173, 0.7514], ["O", 0.3968, 0.447, 0.3598], ["O", 0.0072, 0.8102, 0.4095], ["O", 0.7704, 0.2411, 0.5031], ["O", 0.6423, 0.7906, 0.2996], ["O", 0.4271, 0.6151, 0.7724], ["O", 0.2328, 0.7321, 0.5225], ["O", 0.5775, 0.2741, 0.6596], ["O", 0.7302, 0.2002, 0.6972], ["O", 0.3893, 0.4458, 0.4749], ["O", 0.7397, 0.6201, 0.8747], ["P", 0.6969, 0.9514, 0.2821], ["O", 0.2333, 0.996, 0.5409], ["P", 0.3127, 0.7828, 0.8752], ["P", 0.4769, 0.895, 0.6028], ["O", 0.9663, 0.9814, 0.6608], ["O", 0.2481, 0.5578, 0.4713], ["P", 0.2416, 0.9617, 0.8221], ["O", 0.0378, 0.3839, 0.3429], ["O", 0.9947, 0.1172, 0.2112], ["O", 0.1693, 0.1122, 0.6047], ["O", 0.239, 0.6495, 0.2112], ["O", 0.5378, 0.3834, 0.8536], ["O", 0.4956, 0.7783, 0.623], ["O", 0.9335, 0.2701, 0.2623], ["O", 0.6626, 0.5513, 0.7877], ["O", 0.6729, 0.9341, 0.2277], ["O", 0.348, 0.5387, 0.5511], ["P", 0.0079, 0.3505, 0.6343], ["P", 0.1476, 0.6106, 0.4911], ["P", 0.5376, 0.4751, 0.3452], ["O", 0.2136, 0.6436, 0.9007], ["O", 0.5196, 0.6035, 0.849], ["P", 0.8608, 0.322, 0.7235], ["P", 0.8728, 0.04, 0.6387], ["O", 0.6653, 0.633, 0.3594], ["O", 0.9757, 0.05, 0.7798], ["Mg", 0.2037, 0.3596, 0.3372], ["P", 0.6902, 0.8779, 0.7208], ["P", 0.9033, 0.8754, 0.4116], ["O", 0.3598, 0.2077, 0.453], ["P", 0.2912, 0.819, 0.2233], ["O", 0.483, 0.4236, 0.6232], ["Mg", 0.3787, 0.5533, 0.6196], ["H", 0.9837, 0.9793, 0.2116], ["H", 0.0604, 0.8745, 0.2127], ["H", 0.5779, 0.9227, 0.2192], ["H", 0.9138, 0.8235, 0.2422], ["H", 0.1989, 0.5593, 0.8824], ["H", 0.7933, 0.7255, 0.8657], ["H", 0.5134, 0.3685, 0.8869], ["H", 0.3912, 0.0327, 0.8782]]}, "structure_after_r2scan": {"lattice_angstrom": [[11.0, 0.0, 0.0], [-5.5, 9.526, 0.0], [0.0, 0.0, 28.224]], "sites_fractional": [["Mo", 0.0974, 0.6334, 0.0482], ["S", 0.7642, 0.3004, 0.9926], ["S", 0.7654, 0.3014, 0.1034], ["Mo", 0.2648, 0.9681, 0.0483], ["S", 0.932, 0.6345, 0.9927], ["S", 0.9311, 0.634, 0.1036], ["Mo", 0.098, 0.1347, 0.0477], ["S", 0.7657, 0.8021, 0.9928], ["S", 0.7642, 0.8003, 0.1034], ["Mo", 0.265, 0.4678, 0.0477], ["S", 0.9311, 0.1339, 0.9924], ["S", 0.9318, 0.1351, 0.103], ["Mo", 0.4322, 0.8015, 0.048], ["S", 0.0975, 0.467, 0.9926], ["S", 0.0978, 0.4663, 0.1032], ["Mo", 0.4312, 0.3006, 0.0478], ["S", 0.0982, 0.9675, 0.9926], ["S", 0.0982, 0.9686, 0.1033], ["Mo", 0.5982, 0.6347, 0.0476], ["S", 0.2648, 0.301, 0.9924], ["S", 0.2648, 0.3012, 0.1031], ["Mo", 0.7655, 0.968, 0.0483], ["S", 0.4319, 0.6352, 0.9923], ["S", 0.4318, 0.6344, 0.1032], ["Mo", 0.5983, 0.1343, 0.0484], ["S", 0.2636, 0.8012, 0.9937], ["S", 0.2647, 0.8003, 0.103], ["Mo", 0.7651, 0.4677, 0.0478], ["S", 0.4316, 0.1335, 0.9928], ["S", 0.4315, 0.1347, 0.1036], ["Mo", 0.9316, 0.8009, 0.0481], ["S", 0.5981, 0.4673, 0.9923], ["S", 0.598, 0.4678, 0.1029], ["Mo", 0.9312, 0.3005, 0.0477], ["S", 0.6004, 0.9687, 0.9936], ["S", 0.5986, 0.9676, 0.1038], ["O", 0.2509, 0.5073, 0.281], ["P", 0.9085, 0.1343, 0.7923], ["O", 0.8535, 0.8923, 0.3608], ["O", 0.6928, 0.9888, 0.4552], ["P", 0.2946, 0.1346, 0.5685], ["P", 0.3608, 0.563, 0.499], ["O", 0.5828, 0.8326, 0.7239], ["O", 0.4082, 0.8928, 0.2065], ["O", 0.7987, 0.3532, 0.3131], ["O", 0.4439, 0.5839, 0.6892], ["O", 0.894, 0.6806, 0.4857], ["O", 0.5228, 0.0508, 0.7091], ["O", 0.317, 0.4976, 0.8496], ["O", 0.4741, 0.6901, 0.4763], ["O", 0.8048, 0.0044, 0.6858], ["O", 0.1815, 0.0331, 0.8358], ["O", 0.2058, 0.458, 0.6318], ["O", 0.9199, 0.1976, 0.4328], ["P", 0.0297, 0.704, 0.6614], ["O", 0.1232, 0.752, 0.7041], ["O", 0.7033, 0.2092, 0.4215], ["O", 0.2463, 0.7446, 0.2768], ["O", 0.0916, 0.6659, 0.4472], ["Mg", 0.7176, 0.3418, 0.3754], ["P", 0.6126, 0.1443, 0.6715], ["O", 0.9463, 0.3405, 0.603], ["P", 0.2798, 0.2657, 0.4839], ["P", 0.1861, 0.5853, 0.2616], ["O", 0.4159, 0.0995, 0.8633], ["P", 0.6841, 0.593, 0.8494], ["O", 0.7041, 0.3849, 0.5829], ["O", 0.0166, 0.8502, 0.7801], ["O", 0.9649, 0.9911, 0.4411], ["P", 0.9343, 0.3634, 0.3009], ["P", 0.4407, 0.6793, 0.7249], ["O", 0.0227, 0.5083, 0.2708], ["O", 0.5435, 0.9322, 0.5526], ["P", 0.1606, 0.013, 0.6575], ["O", 0.8891, 0.1816, 0.8377], ["O", 0.1513, 0.8314, 0.2079], ["O", 0.6233, 0.9998, 0.3137], ["P", 0.4358, 0.6214, 0.8284], ["P", 0.5697, 0.3379, 0.6077], ["O", 0.4535, 0.1985, 0.5789], ["O", 0.899, 0.0144, 0.6018], ["O", 0.9412, 0.8618, 0.2045], ["P", 0.9708, 0.1409, 0.2574], ["O", 0.9225, 0.921, 0.8529], ["O", 0.0967, 0.1889, 0.2878], ["O", 0.2784, 0.2494, 0.5415], ["Mg", 0.8413, 0.3519, 0.5496], ["Mg", 0.3205, 0.8973, 0.7189], ["P", 0.739, 0.6727, 0.4888], ["O", 0.34, 0.9912, 0.7803], ["O", 0.5606, 0.3591, 0.3535], ["O", 0.7521, 0.7501, 0.4373], ["Mg", 0.8701, 0.67, 0.7477], ["O", 0.0881, 0.87, 0.6316], ["O", 0.9894, 0.5029, 0.5152], ["O", 0.124, 0.2057, 0.3892], ["O", 0.3322, 0.7198, 0.7296], ["O", 0.8798, 0.6436, 0.6766], ["O", 0.4215, 0.7576, 0.8344], ["O", 0.3702, 0.8998, 0.6189], ["O", 0.8434, 0.0033, 0.2811], ["O", 0.0221, 0.2221, 0.6606], ["O", 0.4509, 0.9099, 0.9046], ["O", 0.6302, 0.5252, 0.4886], ["O", 0.2684, 0.0397, 0.6926], ["Mg", 0.6238, 0.8606, 0.5067], ["O", 0.8473, 0.523, 0.4113], ["O", 0.791, 0.7973, 0.7311], ["O", 0.5494, 0.516, 0.2848], ["O", 0.0158, 0.4261, 0.6881], ["O", 0.9411, 0.244, 0.7497], ["P", 0.025, 0.9576, 0.814], ["P", 0.6757, 0.6709, 0.2985], ["O", 0.7455, 0.7769, 0.524], ["P", 0.0309, 0.1545, 0.4303], ["O", 0.811, 0.7103, 0.2769], ["O", 0.1172, 0.2141, 0.4786], ["O", 0.6288, 0.0681, 0.6279], ["O", 0.2439, 0.84, 0.8516], ["P", 0.9447, 0.6516, 0.4367], ["O", 0.0648, 0.6447, 0.6192], ["P", 0.7588, 0.1455, 0.4556], ["O", 0.7707, 0.9968, 0.7726], ["Mg", 0.1999, 0.8147, 0.5801], ["O", 0.8648, 0.4349, 0.7534], ["O", 0.3808, 0.4386, 0.3559], ["O", 0.9823, 0.79, 0.4078], ["O", 0.7867, 0.2055, 0.505], ["O", 0.6201, 0.7746, 0.2919], ["O", 0.4586, 0.6146, 0.7741], ["O", 0.2225, 0.7333, 0.5242], ["O", 0.5714, 0.2571, 0.6564], ["O", 0.7695, 0.2375, 0.6904], ["O", 0.353, 0.4263, 0.4755], ["O", 0.7957, 0.6807, 0.8861], ["P", 0.6787, 0.9408, 0.2797], ["O", 0.2313, 0.9939, 0.5478], ["P", 0.3442, 0.7928, 0.8768], ["P", 0.5067, 0.9064, 0.6039], ["O", 0.0334, 0.0212, 0.6794], ["O", 0.2111, 0.5356, 0.4783], ["P", 0.3016, 0.9953, 0.8297], ["O", 0.0223, 0.3644, 0.3412], ["O", 0.9797, 0.1081, 0.207], ["O", 0.2193, 0.1312, 0.6175], ["O", 0.209, 0.6293, 0.2073], ["O", 0.5927, 0.4423, 0.8692], ["O", 0.5243, 0.791, 0.6254], ["O", 0.9142, 0.2516, 0.261], ["O", 0.7305, 0.5896, 0.8005], ["O", 0.6481, 0.9381, 0.2264], ["O", 0.3607, 0.5509, 0.5514], ["P", 0.0541, 0.3723, 0.6393], ["P", 0.1264, 0.6087, 0.4957], ["P", 0.5202, 0.4643, 0.3406], ["O", 0.2404, 0.6507, 0.899], ["O", 0.584, 0.6642, 0.8494], ["P", 0.8926, 0.3428, 0.7239], ["P", 0.9345, 0.0624, 0.6501], ["O", 0.649, 0.6223, 0.3533], ["O", 0.0256, 0.0904, 0.7853], ["Mg", 0.1881, 0.3421, 0.3328], ["P", 0.7418, 0.8975, 0.7283], ["P", 0.8807, 0.8574, 0.4074], ["O", 0.3365, 0.1901, 0.4593], ["P", 0.2614, 0.7986, 0.2202], ["O", 0.5106, 0.4297, 0.6178], ["Mg", 0.4187, 0.5676, 0.6192], ["H", 0.9599, 0.9642, 0.2043], ["H", 0.0314, 0.8574, 0.2052], ["H", 0.5499, 0.9201, 0.2183], ["H", 0.8866, 0.8091, 0.2333], ["H", 0.2464, 0.5695, 0.8859], ["H", 0.8551, 0.7855, 0.8761], ["H", 0.5764, 0.4351, 0.9033], ["H", 0.4513, 0.0516, 0.885]]}, "definitions": "The barrier for holes is the channel's valence edge less the insulator's, and that for electrons is the insulator's conduction edge less the channel's. By our own rule, the glass's valence edge passes over one filled level for every 20 anions, which in oxides usually puts it 0.2 to 0.7 eV under the highest, and with nitrogen can put it further. Its conduction edge passes over up to as many empty levels that are spread over fewer than ten atoms.", "run_times": ["r²SCAN and HSE06 on the channel in our DFT code, 2 runs (3 to 12 atoms): 8 to 30 s each on 16 vCPUs (AMD EPYC, Intel Xeon).", "melt, quench and vibrations of the glass with PET-MAD, 6 runs (112 atoms): 2,535 to 2,893 s each on 4 vCPUs (AMD EPYC).", "r²SCAN relaxation of the glass in our DFT code, with no result: 626 s on 16 vCPUs (AMD EPYC).", "r²SCAN relaxation of the glass in our DFT code, 5 runs (112 atoms): 201 to 725 s each on 16 vCPUs (AMD EPYC).", "levels of the glass in our DFT code, once with HSE06 and twice with dielectric-dependent PBE0, 5 runs (112 atoms): 288 to 422 s each on 16 vCPUs (AMD EPYC).", "melt and quench of the film with PET-MAD, 16 runs (140 atoms): 1,125 to 2,765 s each on 4 vCPUs (AMD EPYC, Intel Xeon).", "relaxation of the sheet on the film with PET-MAD and D3, 16 runs (176 atoms): 482 to 892 s each on 4 vCPUs (AMD EPYC).", "r²SCAN+rVV10 relaxation of the stack in our DFT code, 16 runs (176 atoms): 70 to 193 s each on 16 vCPUs (AMD EPYC, Intel Xeon)."]}